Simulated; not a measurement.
{"formula": "Ca3Ga3N5", "space_group": "P-1", "property": "band gap", "method": {"name": "HSE06, without phonons or spin–orbit coupling, but for the values that name the coupling", "program": "dft", "known_error": "In our tests on 150 semiconductors to which it gave 1 to 4 eV, HSE06 missed the measured gap by 0.3 eV on average, and was up to about 1 eV too narrow in ionic ones."}, "structure": {"cell": {"a": 5.844, "b": 6.858, "c": 8.394, "alpha": 107.43, "beta": 105.77, "gamma": 95.23}, "sites": [["Ca", "2i", 0.155, 0.1401, 0.1964], ["Ca", "2i", 0.1644, 0.3661, 0.8812], ["Ca", "2i", 0.3173, 0.913, 0.6066], ["Ga", "2i", 0.2121, 0.4453, 0.565], ["Ga", "2i", 0.3633, 0.6331, 0.2844], ["Ga", "2i", 0.4054, 0.8124, 0.9692], ["N", "2i", 0.1042, 0.5669, 0.3822], ["N", "2i", 0.2154, 0.7307, 0.0977], ["N", "2i", 0.2576, 0.028, 0.8888], ["N", "2i", 0.3492, 0.1973, 0.5098], ["N", "2i", 0.4717, 0.6026, 0.7834]], "relaxed_in": "r²SCAN", "starting_structure": "a calculated one from the Materials Project"}, "values": {"band_gap_eV": 2.92, "gap_type": "direct", "valence_top_at": "Γ", "conduction_bottom_at": "Γ", "least_direct_gap_eV": 2.92, "band_gap_with_spin_orbit_eV": 2.92}, "ground_state": {"method": "r²SCAN", "program": "dft", "energy_above_hull_meV_per_atom": 35, "band_gap_eV": 2.25, "magnetic_order": "none"}, "notes_on_the_results": {"notes": ["Spin–orbit coupling doesn't change the gap in r²SCAN on this structure, and so is taken not to change HSE06's."]}, "run_times": {"this_property": ["HSE06 single point with band energies (22 atoms, 36 k-points, bands at 7 k-points): 45 s on 16 vCPUs (Intel Xeon).", "r²SCAN+SOC single point with band energies (22 atoms, 36 k-points, with a search for the band edges over many further k-points): 37 s on 16 vCPUs (AMD EPYC).", "Together these used 22 vCPU-minutes.", "Of these, the runs added for a study of the band edges with spin–orbit coupling (methods run: r²SCAN+SOC) used 9.9 vCPU-minutes.", "A calculation may also rest on runs that weren't added for it."]}}